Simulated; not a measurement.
{"step": "SiF3CH3* → SiF2CH3* + F*", "face": "tetragonal MoSi₂(112)", "about": "Part of a network of reactions for the thermal atomic layer deposition of MoSi2 on itself. The slab was cut from the crystal at rev-vdW-DF2's lattice (a = 3.215, c = 7.867 Å), and is 8.3 Å thick, with its lowest 57% of atoms held and Si outermost. In rev-vdW-DF2 it had the lowest surface energy of 19 endings of 9 low-index faces that aren't polar, each in its smallest cell, at chemical potentials midway between those of the film's equilibria with its two neighbouring solids. In rev-vdW-DF2's tests of this slab with Cl, CO and an adatom, a finer k-mesh than the energies' moved an energy of adsorption by up to 0.02 eV (1.8%), a wider cell (where the site was the same) by 0.03 eV (2.3%), and more held layers by 0.09 eV (7.4%), where the percentages are of those energies' mean size. Its outer atoms shift off their symmetric places, in patterns that lie within 0.02 eV a cell of one another. The film is taken to be this form of the crystal, though it may grow in another, or be amorphous.", "method": "Plane-wave PAW DFT in our DFT code. rev-vdW-DF2 made the structures and vibrations, from starts that learned potentials proposed, and r²SCAN+rVV10, optB88-vdW and RPBE are single points on those structures. optB88-vdW is close kin to rev-vdW-DF2, so their agreement shows little, and RPBE has no dispersion, so it binds large fragments too weakly. A star marks what is adsorbed. Each fragment is alone in its cell on a clean face, where a film that grows is crowded and rough. Energies are electronic, with no zero-point energy unless they say so. The slab is Mo24Si60, with its lowest 48 atoms held, in a cell of 1.24 nm² by 27.5 Å, with a dipole correction. Its k-mesh is 2×2 shifted for structures and 3×3 for energies, which are extrapolated from a Gaussian smearing of 0.2 eV. Each energy had a search for lower electronic states. rev-vdW-DF2's also tested for a magnet, and the other methods have spin only where it found one. Wavenumbers are with the slab held still, so by the reduced mass the stretch of a bond to one of its atoms is too low, by up to about half where that atom is much the lighter. Reactants and products are each at their lowest found, and apart, from runs that aren't among those timed here. For a metal complex that any cycle doses, a whole silane, H2, O2, O3 and N2O, that is only among the forms in which it lands from the gas. Free molecules and solids were relaxed in rev-vdW-DF2 too, in cells and meshes of their own, and each method has one cutoff for them and the slab. Atoms count as bonded within 1.22 times the sum of their covalent radii plus 0.1 Å, and hollows of different stacking aren't told apart.", "search": "The learned potential PET-MAD began 18 scans and 40 guesses with the bonds half made, and refined the lowest, which it also tried at 24 other places. Another learned potential climbed from 32 copies of the lowest tops. DFT tried 4 of the lowest paths, and a lower one may exist. Moves between sites and conformers are taken to be faster than the step. One calculator jumped between all these structures, which is the likely cause of any warning on its trajectory's energy.", "known_errors": ["Against 15 barriers of small molecules on Ru, Rh, Ir and NiAl, derived from measurements (three are those of functionals that match molecular beams, one of them RPBE), the mean absolute error was 0.41 eV (46% of the mean size) in rev-vdW-DF2, 0.50 (55%) in r²SCAN+rVV10, 0.35 (39%) in optB88-vdW and 0.16 (18%) in RPBE. On average rev-vdW-DF2 put the 7 from the gas 0.56 eV (77%) too low, the 5 splittings on the surface 0.29 eV (31%) too low and the 3 recombinations 0.28 eV (22%) too high. In rev-vdW-DF2, 29 differences between them of over 0.2 eV (0.87 on average) were 58% off, and 86% had the right sign. So rev-vdW-DF2 missed our pass mark (0.2 eV and 25%, with differences under 50% off and 85% right in sign). RPBE met it. Trends between faces are barely tested. No measured case had a halogen, a precursor or a large ligand, or was on Mo or a silicide.", "A random 162 steps were searched again on PET-MAD alone, about three times as hard and from another seed. In rev-vdW-DF2 its top was over 0.1 eV lower (about 14% of a typical barrier) in 24, and that much higher in 11. Only 10 of the lower ones were converged saddles that lead to the products, and those were at most 0.5 eV lower.", "As a test of the program alone, VASP made r²SCAN+rVV10 single points on the same structures for 1099 steps of smaller fragments without spin. Its barriers differed from our DFT code's by a mean 0.004 eV (0.6% of their mean size), and by at most 0.03."], "outcome": "The top is a saddle that was converged on DFT's forces, with a negative curvature along its mode. DFT relaxations from its two sides gave the structures before and after it. Those could stop at 0.05 eV/Å, so either may be a shelf and no true minimum.", "top_above_the_reactants_eV": {"rev-vdW-DF2": 1.0, "r²SCAN+rVV10": 0.98, "optB88-vdW": 1.04, "RPBE": 1.32, "range": "0.34 eV, 31% of their mean size (0.06 eV without RPBE)"}, "top_above_the_free_molecule_eV": {"rev-vdW-DF2": 0.69, "r²SCAN+rVV10": 0.64, "optB88-vdW": 0.66, "RPBE": 1.42, "range": "0.78 eV, 91% of their mean size (0.05 eV without RPBE)", "signs": "agree"}, "reaction_energy_eV": {"rev-vdW-DF2": -0.74, "r²SCAN+rVV10": -0.81, "optB88-vdW": -0.75, "RPBE": -0.73, "range": "0.08 eV, 11% of their mean size (0.07 eV without RPBE)", "signs": "agree"}, "rates": {"about": "By transition-state theory, at kT/h over the highest in free energy of the top and the two sides, with no tunnelling, diffusion or count of equivalent paths. Where two fragments meet, a constant is per site, and is to be multiplied by both coverages. The adsorbate's atoms vibrate harmonically on a rigid slab, with imaginary modes and those under 50 cm⁻¹ raised to that, which understates the entropy of what is loosely bound.", "°C": [200, 300, 400], "forward": {"rev-vdW-DF2_zero_point_change_to_the_top_eV": -0.04, "rev-vdW-DF2_prefactor_over_the_top_at_300_°C_per_s": "7.4e+11", "log10_rate_constant_per_s": {"rev-vdW-DF2": [1.6, 3.4, 4.7], "r²SCAN+rVV10": [1.8, 3.6, 4.8], "optB88-vdW": [1.1, 3.0, 4.4], "RPBE": [-1.8, 0.6, 2.3], "range": [3.6, 3.0, 2.5], "range_without_RPBE": [0.7, 0.6, 0.4]}}, "backward": {"rev-vdW-DF2_zero_point_change_to_the_top_eV": -0.01, "rev-vdW-DF2_prefactor_over_the_top_at_300_°C_per_s": "3.4e+12", "log10_rate_constant_per_s": {"rev-vdW-DF2": [-5.8, -2.6, -0.4], "r²SCAN+rVV10": [-6.5, -3.1, -0.8], "optB88-vdW": [-6.4, -3.1, -0.8], "RPBE": [-9.2, -5.4, -2.7], "range": [3.4, 2.8, 2.3], "range_without_RPBE": [0.7, 0.5, 0.4]}}, "from_the_gas": {"about": "Of an ideal gas that is trapped at every collision, and then either leaves or takes this step, on 15 sites a nm².", "collisions_per_site_and_s_at_10_Pa": [8100.0, 7300.0, 6800.0], "log10_chance_per_collision": {"rev-vdW-DF2": [-11.2, -9.7, -8.7], "r²SCAN+rVV10": [-10.6, -9.3, -8.3], "optB88-vdW": [-10.8, -9.4, -8.4], "RPBE": [-19.0, -16.2, -14.2], "range": [8.4, 6.9, 5.9], "range_without_RPBE": [0.6, 0.4, 0.4]}}}, "in_rev-vdW-DF2": {"apart": {"SiF3CH3*": "no bond to the slab", "SiF2CH3*": "Si to 1 Si", "F*": "F to 1 Si"}, "along_the_path": {"before": {"eV_against_the_top_on_the_structures_mesh": -1.04, "parting_Si5–F7_Å": 1.6, "bonded": "no bond to the slab"}, "top": {"eV_against_the_top_on_the_structures_mesh": 0.0, "parting_Si5–F7_Å": 1.82, "bonded": "F to 1 Si"}, "after": {"eV_against_the_top_on_the_structures_mesh": -1.45, "parting_Si5–F7_Å": 2.65, "bonded": "Si to 1 Mo and 2 Si; F to 1 Si (×2)"}}, "at_the_top": {"bonds_to_the_slab_Å": {"F7–Si(s)": [1.88]}, "own_bonds_Å": {"C1–H2": 1.1, "C1–H3": 1.1, "C1–H4": 1.1, "C1–Si5": 1.84, "Si5–F6": 1.63, "Si5–F7": 1.82, "Si5–F8": 1.61}, "bader_charge_e": -0.42, "bader_charges_e": {"C1": -0.76, "H2": 0.04, "H3": 0.04, "H4": 0.04, "Si5": 2.86, "F6": -0.88, "F7": -0.93, "F8": -0.84}, "work_function_eV": {"clean": 4.58, "with_it": 4.58}, "largest_move_of_a_slab_atom_Å": 0.17, "wavenumbers_cm-1": "153i 39 53 56 83 106 119 198 231 265 340 398 425 673 752 774 820 864 1244 1390 1398 2940 3021 3033", "structure_Å": "C1 0.00 0.00 2.81; H2 -0.75 -0.55 3.40; H3 -0.49 0.40 1.91; H4 0.38 0.84 3.40; Si5 1.40 -1.12 2.40; F6 2.78 -0.26 2.25; F7 0.49 -2.60 1.85; F8 1.86 -1.98 3.68; Si(s) 0.54 -2.63 -0.03"}}, "notes": ["SiF3CH3* is taken as it lands from the gas, with no full bond from its Si to the slab. A form with one may be much lower, and may be the one in which it lands on another face.", "In RPBE the reactant lies above the free molecule at this structure, so that method's rates here mean little."], "run_times": ["a search for a fragment's poses with the learned potential PET-MAD (92 atoms): 729 s on 16 vCPUs (AMD EPYC).", "a search for a step's saddles with the learned potential PET-MAD (92 atoms): 1,642 s on 16 vCPUs (AMD EPYC).", "rev-vdW-DF2 search for a saddle and its ends in our DFT code, with the learned potential PET-MAD choosing the steps, 2 runs (92 atoms): 707 to 1,095 s each on 16 vCPUs (AMD EPYC).", "rev-vdW-DF2 relaxation of a slab in our DFT code (84 atoms): 23 s on 16 vCPUs (AMD EPYC).", "rev-vdW-DF2 single point on a slab in our DFT code, with a search for lower electronic states, 3 runs (84 to 92 atoms): 18 to 254 s each on 16 vCPUs (AMD EPYC).", "r²SCAN+rVV10 single point on a slab in our DFT code, with a search for lower electronic states, 2 runs (84 to 92 atoms): 123 to 131 s each on 16 vCPUs (AMD EPYC).", "optB88-vdW single point on a slab in our DFT code, with a search for lower electronic states, 2 runs (84 to 92 atoms): 34 to 53 s each on 16 vCPUs (AMD EPYC).", "RPBE single point on a slab in our DFT code, with a search for lower electronic states, 2 runs (84 to 92 atoms): 23 to 29 s each on 16 vCPUs (AMD EPYC).", "searches for saddles and their ends with a learned potential, and not DFT (92 atoms): 46 s on one shared H100.", "rev-vdW-DF2 force constants of an adsorbate by finite differences in our DFT code, 2 runs (92 atoms): 369 to 374 s each on 16 vCPUs (AMD EPYC)."]}